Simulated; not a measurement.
{"material": "Tl(0001) on Ta₂C(01−11) (anti-CdI₂ structure)", "family": "metal films on conducting carbides and nitrides", "design": {"metal": "Tl(0001)", "substrate": "Ta2C(01-11)"}, "interface": "Tl(0001) on Ta₂C(01−11) (anti-CdI₂ structure)", "metal_structure": "hcp", "model": "A clean film on a clean face, at 0 K. It is strained to a common cell with at least six of its atoms to a layer, and never to a smaller one or a multiple of that, even where the two lattices match, so it usually meets the face at many different sites. The work of adhesion is the work to part them, or twice the metal's surface energy if that is less. The contact angle follows from it by the Young–Dupré equation.", "method": "r²SCAN+rVV10 with PAW at 450 eV, in the DFT code. The learned potential PET-MAD searched for the face's reconstruction and the film's placing, and DFT relaxed the lowest that it found, with the ceramic's lower half held and the film's outer layers rigid. There is no dipole correction. Each material's crystal and surface energy, and an insulator's band edges, were calculated once beforehand, and aren't among this design's timed runs.", "check_against_measurements": {"summary": "The work of adhesion was compared with published wetting, mostly read at second hand (Samsonov 1980, Xiao 1996, Nicholas 1998, Frage 2002, and others). Nearly all is of liquid drops, whose works were divided by 0.78, the median ratio of the liquids' measured tensions to the calculated surface energies. Only six pairs on these crystals were scored, too few for a verdict. Changes between Ag, Cu, Co and Ni on TiN were 0.89 J/m² off, against 1.68 for predicting none. The one change of substrate was 2.7 J/m² off, against a single doubtful angle for Co on ZrN, so the least change is supported only for a change of metal. On TiN and TiC, Ag, Cu, Co and Sn came out 0.5 to 1.2 J/m² too high. Pairs that reacted in the laboratory or were disputed were left out, though some are allowed here, such as Co on TiC. The angle was not scored, and the height is unchecked. Those six are all on the rock salt structure. Two that were found later, Cu on Mo₂C and Ag on Ti₂SnC, were missed by 0.1 and 0.2 J/m². The second was calculated to wet fully, so its value is just twice silver's surface energy. The other structures are unchecked, as are films of Sb, Bi and compounds.", "properties": {"work of adhesion": {"bar": "missed, with an error in a change of 1.30 J/m² where at most 0.45 was allowed, on 4 independent changes where 8 were needed", "least_change_taken_as_resolved": "1.5 J/m²"}}}, "known_limit": "The work to part is the strained film's, while the metal's surface energy is the unstrained one. The contact angle, the cap on the work of adhesion and any interface energy therefore mix the two, and may be biased where the strain changes the film's area by over 5%, as it does in this cell. The size of that bias wasn't calculated.", "work_of_adhesion_J_per_m2": 0.94, "work_to_part_J_per_m2": 1.74, "work_to_part_before_sides_relax_J_per_m2": 1.88, "work_to_part_by_PET_MAD_J_per_m2": 1.41, "given_back_as_sides_relax_J_per_m2": {"film": 0.06, "ceramic": 0.08}, "contact_angle_degrees": 0, "metal_surface_energy_J_per_m2": 0.47, "ceramic_surface_energy_mean_of_both_faces_J_per_m2": 3.0, "first_layer_above_highest_ceramic_atom_angstrom": 2.53, "first_layer_to_nearest_ceramic_atom": {"Tl–Ta": {"least_angstrom": 2.97, "mean_angstrom": 3.12, "film_atoms": 7, "film_atoms_near_the_least": 6, "near_means_within_angstrom": 0.35}, "Tl–C": {"least_angstrom": 2.77, "mean_angstrom": 3.19, "film_atoms": 7, "film_atoms_near_the_least": 3, "near_means_within_angstrom": 0.35}}, "in_the_top_angstrom_of_a_cell_of_the_bare_face": "1 C and 2 Ta", "area_angstrom2": 69.7, "film_principal_strains": [-0.0101, -0.0456], "angle_as_laid_between_film_shortest_in_plane_bond_and_face_shortest_repeat_degrees": 13.6, "k_mesh": [5, 2, 1], "crystals": ["Ta₂C is indexed in P-3m1, with a = 3.103 Å, c = 4.933 Å, as DFT relaxed it. It started from the Crystallography Open Database's entry 8101059, which PET-MAD relaxed first."], "structure_relaxed_by_PET_MAD": {"cell_angstrom": [[1.551, 5.617, 0.0], [-10.86, 5.617, 0.0], [0.0, 0.0, 29.67]], "elements": ["Ta", "Ta", "Ta", "Ta", "C", "C", "C", "C", "Ta", "Ta", "Ta", "Ta", "Ta", "Ta", "Ta", "Ta", "C", "C", "C", "C", "Ta", "Ta", "Ta", "Ta", "Ta", "Ta", "Ta", "Ta", "C", "C", "C", "C", "Ta", "Ta", "Ta", "Ta", "Ta", "Ta", "Ta", "Ta", "C", "C", "C", "C", "Ta", "Ta", "Ta", "Ta", "Tl", "Tl", "Tl", "Tl", "Tl", "Tl", "Tl", "Tl", "Tl", "Tl", "Tl", "Tl", "Tl", "Tl", "Tl", "Tl", "Tl", "Tl", "Tl", "Tl", "Tl", "Tl", "Tl", "Tl", "Tl", "Tl", "Tl", "Tl"], "positions_angstrom": [[-6.205, 6.671, 5.564], [-3.102, 6.671, 5.564], [-9.308, 6.671, 5.564], [-1.551, 1.054, 5.564], [-7.757, 8.163, 5.5], [-4.654, 8.163, 5.5], [0.0, 2.546, 5.5], [-3.103, 2.546, 5.5], [-7.757, 4.025, 5.847], [-4.654, 4.025, 5.847], [-9.308, 9.642, 5.847], [-1.551, 4.025, 5.847], [-7.757, 7.942, 7.819], [-4.654, 7.942, 7.819], [-0.0, 2.325, 7.819], [-3.103, 2.325, 7.819], [-6.206, 9.474, 7.987], [-4.654, 3.856, 7.987], [-9.308, 9.474, 7.987], [-1.551, 3.856, 7.987], [-9.308, 5.385, 8.174], [-6.206, 5.385, 8.174], [-0.0, 5.385, 8.174], [-3.103, 5.385, 8.174], [-6.204, 9.232, 10.184], [-4.653, 3.618, 10.184], [-9.311, 9.233, 10.187], [-1.552, 3.616, 10.188], [-9.309, 5.147, 10.382], [-6.207, 5.153, 10.372], [-0.001, 5.147, 10.386], [-3.104, 5.15, 10.379], [-7.762, 6.672, 10.505], [-4.657, 6.673, 10.503], [-0.001, 1.048, 10.51], [-1.552, 6.666, 10.508], [-9.3, 4.984, 12.526], [-6.202, 5.004, 12.508], [-0.003, 4.991, 12.542], [-3.109, 5.004, 12.529], [-7.76, 6.495, 12.755], [-4.665, 6.503, 12.748], [-0.006, 0.88, 12.74], [-1.565, 6.499, 12.749], [-6.217, 7.972, 12.857], [-3.119, 7.972, 12.84], [-9.316, 7.971, 12.86], [-1.565, 2.348, 12.846], [-4.628, 6.855, 15.593], [-2.086, 9.412, 15.326], [-1.318, 6.315, 15.526], [-7.87, 7.964, 15.602], [-5.486, 10.109, 15.341], [-9.583, 14.508, 15.414], [-8.84, 11.26, 15.408], [-3.642, 9.646, 18.255], [-2.777, 6.446, 18.633], [-0.363, 8.874, 18.251], [-6.947, 10.466, 18.331], [-4.577, 12.875, 18.601], [-10.292, 11.279, 18.526], [-7.923, 13.696, 18.439], [-4.337, 7.76, 21.411], [-1.899, 10.167, 21.411], [-1.013, 6.958, 21.411], [-7.662, 8.562, 21.411], [-5.224, 10.97, 21.411], [-9.435, 14.982, 21.411], [-8.548, 11.772, 21.411], [-3.82, 9.632, 24.17], [-2.934, 6.423, 24.17], [-0.496, 8.83, 24.17], [-7.144, 10.435, 24.17], [-4.706, 12.842, 24.17], [-10.469, 11.237, 24.17], [-8.031, 13.645, 24.17]]}, "structure_relaxed_by_DFT": {"cell_angstrom": [[1.551, 5.617, 0.0], [-10.86, 5.617, 0.0], [0.0, 0.0, 29.67]], "elements": ["Ta", "Ta", "Ta", "Ta", "C", "C", "C", "C", "Ta", "Ta", "Ta", "Ta", "Ta", "Ta", "Ta", "Ta", "C", "C", "C", "C", "Ta", "Ta", "Ta", "Ta", "Ta", "Ta", "Ta", "Ta", "C", "C", "C", "C", "Ta", "Ta", "Ta", "Ta", "Ta", "Ta", "Ta", "Ta", "C", "C", "C", "C", "Ta", "Ta", "Ta", "Ta", "Tl", "Tl", "Tl", "Tl", "Tl", "Tl", "Tl", "Tl", "Tl", "Tl", "Tl", "Tl", "Tl", "Tl", "Tl", "Tl", "Tl", "Tl", "Tl", "Tl", "Tl", "Tl", "Tl", "Tl", "Tl", "Tl", "Tl", "Tl"], "positions_angstrom": [[-6.205, 6.671, 5.564], [-3.102, 6.671, 5.564], [-9.308, 6.671, 5.564], [-1.551, 1.054, 5.564], [-7.757, 8.163, 5.5], [-4.654, 8.163, 5.5], [0.0, 2.546, 5.5], [-3.103, 2.546, 5.5], [-7.757, 4.025, 5.847], [-4.654, 4.025, 5.847], [-9.308, 9.642, 5.847], [-1.551, 4.025, 5.847], [-7.757, 7.942, 7.819], [-4.654, 7.942, 7.819], [-0.0, 2.325, 7.819], [-3.103, 2.325, 7.819], [-6.206, 9.474, 7.987], [-4.654, 3.856, 7.987], [-9.308, 9.474, 7.987], [-1.551, 3.856, 7.987], [-9.308, 5.385, 8.174], [-6.206, 5.385, 8.174], [0.0, 5.385, 8.174], [-3.103, 5.385, 8.174], [-6.21, 9.236, 10.159], [-4.66, 3.62, 10.153], [-9.314, 9.232, 10.162], [-1.558, 3.615, 10.156], [-9.316, 5.158, 10.356], [-6.215, 5.161, 10.347], [-0.007, 5.156, 10.361], [-3.111, 5.159, 10.35], [-7.766, 6.693, 10.513], [-4.663, 6.694, 10.503], [-0.008, 1.073, 10.513], [-1.559, 6.689, 10.504], [-9.317, 4.973, 12.49], [-6.216, 4.989, 12.482], [-0.022, 4.974, 12.496], [-3.124, 4.989, 12.479], [-7.774, 6.472, 12.746], [-4.68, 6.481, 12.746], [-0.027, 0.858, 12.74], [-1.582, 6.475, 12.744], [-6.238, 7.966, 12.87], [-3.139, 7.961, 12.836], [-9.33, 7.95, 12.882], [-1.586, 2.334, 12.853], [-4.633, 6.838, 15.551], [-2.068, 9.418, 15.238], [-1.305, 6.324, 15.494], [-7.875, 7.96, 15.6], [-5.521, 10.074, 15.28], [-9.54, 14.543, 15.338], [-8.847, 11.258, 15.382], [-3.587, 9.663, 18.176], [-2.707, 6.476, 18.549], [-0.295, 8.918, 18.193], [-6.899, 10.484, 18.301], [-4.521, 12.87, 18.521], [-10.236, 11.33, 18.478], [-7.88, 13.728, 18.411], [-4.317, 7.768, 21.28], [-1.879, 10.175, 21.28], [-0.993, 6.965, 21.28], [-7.642, 8.57, 21.28], [-5.204, 10.978, 21.28], [-9.415, 14.99, 21.28], [-8.528, 11.78, 21.28], [-3.8, 9.64, 24.038], [-2.914, 6.43, 24.038], [-0.476, 8.838, 24.038], [-7.124, 10.443, 24.038], [-4.686, 12.85, 24.038], [-10.449, 11.245, 24.038], [-8.011, 13.652, 24.038]]}, "work_of_adhesion_is_capped": "The calculated work to part is larger than the metal's own work of cohesion, so the work of adhesion is the latter. The work to part is the interface's, and a margin of under about 0.1 J/m² doesn't settle which would break first.", "run_times": ["search of a film's placings with PET-MAD (76 atoms): 76 s on 16 vCPUs (AMD EPYC).", "r²SCAN+rVV10 relaxation of a slab, 5 runs (28 to 76 atoms): 33 to 188 s each on 16 vCPUs (AMD EPYC, Intel Xeon)."]}